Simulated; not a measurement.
{"formula": "CuAlS1.25Se0.75", "space_group": "I-42d", "property": "random alloy", "of": {"alloy": "CuAl(S1-xSex)2", "x": 0.375}, "method": {"name": "r²SCAN on a special quasirandom cell of 112 atoms, at 0 K and without the entropy of mixing; the gap is HSE06's without spin–orbit coupling, self-consistent on one k-point, plus what a dense mesh adds in the end members, and with degenerate band edges averaged", "program": "The DFT code, and icet 4.0 for the arrangement", "known_error": "In our tests on 14 alloys of tetrahedral semiconductors, the gap (with spin–orbit coupling, where that was calculated) was on average 0.2 eV narrower than the measured one (mostly at low temperature); outside the nitrides the bowing was on average 0.1 eV off, and usually too small; and six alloys' interaction parameters lay on average 0.03 eV from those fitted to phase diagrams, usually above."}, "notes": ["The distances are means over each shared site's 4 nearest atoms.", "The formation energy is relative to fcc Cu, fcc Al, orthorhombic S₈ and trigonal Se.", "Our list of phases has no other structure of this formula, so none was compared.", "Coordinates of k are in the reciprocal axes of the conventional cell."], "structure": {"cell": {"a": 5.406, "c": 10.686}, "sites": [["Cu", "4a", 0, 0, 0], ["Al", "4b", 0, 0, 0.5], [{"S": 0.625, "Se": 0.375}, "8d", 0.2552, 0.25, 0.125]], "relaxed_in": "r²SCAN", "starting_structure": "one between the relaxed CuAlS2 and CuAlSe2, both begun in the structure of CuAlS2, which is a measured one from the Crystallography Open Database"}, "values": {"band_gap_eV": 2.79, "band_gap_with_spin_orbit_eV": 2.78, "gap_type": "direct", "valence_top_at": "Γ", "conduction_bottom_at": "Γ", "gaps_to_the_conduction_edge_at_other_points_eV": {"zone-boundary point k = (0, 0, 1)": 3.08}, "bowing_at_this_x_eV": 0.2, "end_members_gaps_in_this_structure_eV": {"CuAlS2": 3.16, "CuAlSe2": 2.28}, "mixing_energy_meV_per_atom": 7.5, "interaction_parameter_eV_per_shared_site": 0.064, "formation_energy_eV_per_atom": -0.882, "density_g_per_cm3": 4.04, "volume_Å3_per_atom": 19.51, "volume_above_vegards_law_percent": -0.1, "mean_nearest_neighbour_distances_Å": {"Cu–S": 2.31, "Cu–Se": 2.43, "Al–S": 2.28, "Al–Se": 2.38}}, "ground_state": {"method": "r²SCAN", "program": "dft", "energy_above_hull_meV_per_atom": 8}, "notes_on_the_results": {"notes": ["The structure is the supercell's average, in CuAlS2's symmetry, and the atoms lie up to 0.22 Å from its sites. A learned potential took the relaxation's first steps, and DFT finished it."]}, "run_times": {"this_property": ["r²SCAN single point, 6 runs (8 atoms): from 9 s (75 k-points, spin-polarised) to 15 s (112 k-points) on 4 vCPUs (AMD EPYC), summing to 65 s.", "r²SCAN relaxation, 2 runs (8 atoms, 75 k-points, 4 steps): 9 to 10 s each on 4 vCPUs (AMD EPYC).", "r²SCAN relaxation (112 atoms, 2×2×2 k-mesh, 4 steps): 1.9 min on 16 vCPUs (AMD EPYC).", "r²SCAN single point with band energies, 6 runs (8 atoms): from 5 s (14 k-points, bands at 2 k-points) to 11 s (75 k-points, bands at 38 k-points) on 4 vCPUs (AMD EPYC), summing to 49 s.", "r²SCAN single point with band energies (112 atoms, 1 k-point, bands at 2 k-points): 27 s on 16 vCPUs (AMD EPYC).", "The learned potential PET-MAD, first guess at the structure, which DFT may not use (8 atoms): 13 s on 4 vCPUs (AMD EPYC).", "The learned potential PET-MAD, relaxations of the shaken end members, with the choice of their supercell (112 atoms): 81 s on 4 vCPUs (AMD EPYC).", "HSE06 single point with band energies, 4 runs (8 atoms, bands at 2 k-points): from 13 s (75 k-points) to 34 s (5×5×5 k-mesh) on 16 vCPUs (AMD EPYC), summing to 79 s.", "icet and the learned potential PET-MAD, search for a special quasirandom structure, and its relaxation to start DFT from (112 atoms): 29 s on 4 vCPUs (Intel Xeon).", "r²SCAN+SOC single point with band energies, 2 runs (8 atoms, 14 k-points, bands at 2 k-points): 12 to 18 s each on 4 vCPUs (AMD EPYC).", "HSE06 single point with unfolded bands (112 atoms, 1 k-point, bands at 2 k-points): 21 min on 32 vCPUs (AMD EPYC).", "Together these used 13 vCPU-hours.", "Its runs, timed or not, include those on its pure end members."]}}